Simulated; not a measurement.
{"molecule": "RuCpH(CO)2", "what": "How dicarbonyl(cyclopentadienyl)hydridoruthenium ionises, takes up an electron and breaks into ions, in the gas", "formula": "C7H6O2Ru", "ligands": {"Cp": "cyclopentadienyl", "CO": "carbonyl"}, "about": "Each species is calculated as one molecule in vacuum, in its lowest form found. Molecules are chosen to fill series, and some have never been made.", "series": ["The ions of MCpH(CO)2, in the gas", "The ions of RuH(CO)2X, in the gas", "The ions of RuCp(CO)2X, in the gas", "The ions of RuCpH(CO)ₙ, in the gas", "Ions by the loss of Cp from MCpH(CO)2, in the gas", "Ions by the loss of X from RuH(CO)2X, in the gas", "Ions by the loss of Cp from RuCp(CO)2X, in the gas", "Ions by the loss of Cp from RuCpH(CO)ₙ, in the gas", "Ions by the loss of H from MCpH(CO)2, in the gas", "Ions by the loss of H from RuH(CO)2X, in the gas", "Ions by the loss of X from RuCp(CO)2X, in the gas", "Ions by the loss of H from RuCpH(CO)ₙ, in the gas", "Ions by the loss of CO from MCpH(CO)2, in the gas", "Ions by the loss of CO from RuH(CO)2X, in the gas", "Ions by the loss of CO from RuCp(CO)2X, in the gas"], "method": {"program": "PySCF 2.15.1, with density fitting. Our own code converges most of its orbitals, by direct minimisation, moves the atoms, and does some of its sums in a faster order.", "structures": "Relaxed in ωB97X-D3(BJ) and def2-TZVP (def2-SVP on C and H past 12 atoms), with core potentials beyond Kr, and with diffuse s and p functions for an anion. Differences of its forces gave the harmonic vibrations. Hirshfeld's charges and spins rest on spherical, spin-restricted Hartree–Fock atoms in their ground configurations, with fractional fillings.", "search": "A neutral's shapes, conformers and spins were searched with the learned potential OrbMol-v2, and then with DFT. Each ion was relaxed in its likely spins, first in def2-SVP, from the neutral's structure, from forms that the potential proposed and, with up to 8 atoms, from stretched and bent ones. It's the lowest form that any start reached, even if its bonds changed. Other isomers weren't searched for, and may lie lower.", "energies": "Differences of single points on those structures, with all electrons and scalar relativity (X2C), in x2c-TZVPPall with diffuse s, p and d functions (on H, x2c-TZVPall with a diffuse s). Each electronic state is the lowest found in ωB97X-D3(BJ), and the other methods start from it. Open shells are unrestricted, and so is a singlet where that was found to lower it. The main method is ωB97M-V, whose VV10 term is added after convergence, and B2GP-PLYP is a double hybrid. Each species has the spin that is lowest in ωB97M-V, unless all three other functionals put another lower. PBE0, and r²SCAN more so, tend to spread a hole or an extra electron too widely, which makes such ions too stable. An anion counts only if it holds its electron, in ωB97M-V and at its own structure, since the energy of one that doesn't depends on the basis.", "shared_terms": "Every method's value includes the same spin–orbit shift, from two-component X2C with Boettger's screening, in a split-valence basis, with 30% exact and 70% non-collinear Slater exchange, whose spin part is scaled where a transition metal's spin would otherwise change. In tests that scaling itself lowered a state by up to 0.14 eV (2% of an ionisation energy), and which states had it isn't recorded. The shift can also miss much of a degenerate level's lowering, which matters most in small radicals of heavy metals. Adiabatic values and thresholds are for 0 K, with the same unscaled zero-point energies. Vertical ones have none. An affinity is positive where the anion lies below the neutral.", "neutrals_whose_search_was_refined_in_PBE0-D3(BJ)_in_dft": ["RuCpH(CO)2", "RuH(CO)2", "Cp", "RuCp(CO)2", "RuCpH(CO)", "CO"]}, "checks_against_measurements": ["On 24 measured vertical ionisation energies of transition metals' compounds (d⁰ and d¹⁰ halides and oxides, metallocenes and two carbonyls), ωB97M-V is off by a mean of 0.22 eV (2.3%), which passes the limit of 5% that was set beforehand, as do its trends. It had no case like this one, so this counts as unchecked.", "On 23 measured adiabatic ionisation energies of transition metals' compounds (small oxides, carbonyls, Cp compounds and three monofluorides), ωB97M-V is off by a mean of 0.22 eV (2.9%), which passes the limit of 5% that was set beforehand, as do its trends. It had no case like this one, so this counts as unchecked.", "On 36 measured adiabatic electron affinities of transition metals' compounds (mostly oxides and carbonyls, with only two halides), ωB97M-V is off by a mean of 0.20 eV (9.8%), which passes the limit of 12% that was set beforehand, as do its trends. It had no case like this one, so this counts as unchecked.", "On 14 measured vertical detachment energies (two thirds of them of metal halides' closed-shell anions), ωB97M-V is off by a mean of 0.13 eV (2.7%), but that is too few to judge. It gave no value for 1 more. Its mean signed error is -2.0%, and its largest is 0.22 eV. Its differences between related molecules are 17% off, and 5 of the 5 that are clearly not zero have the right sign. The other methods' mean errors are PBE0-D3(BJ) 11.1% on 14, r²SCAN-D4 15.0% on 14, B2GP-PLYP-D3(BJ) 5.4% on 14, CCSD(T) 1.2% on 14.", "On 16 measured thresholds of dissociative ionisation (of halomethanes, three hydrides and three carbonyls), ωB97M-V is off by a mean of 0.25 eV (2.1%), which passes the limit of 3% that was set beforehand, as do its trends. It had no case like this one, so this counts as unchecked.", "Vertical affinities and the other thresholds have no check of their own."], "check_of_the_search": "120 of these molecules, of up to 25 atoms, were drawn at random and calculated again from other starts, with twice the search. Of 63 main-group ones, 59 kept their ionisation energies and adiabatic affinity within 0.05 eV (about 0.5% of an ionisation energy), and in 1 a value changed by over 0.2 eV or only one search found the ion. Of 57 with a transition metal, 54 kept their ionisation energies and adiabatic affinity within 0.05 eV (about 0.5% of an ionisation energy), and in none a value changed by over 0.2 eV or only one search found the ion.", "check_in_a_second_code": "Psi4 1.11 repeated ωB97M-V's single points for 56 small molecules drawn at random, from its own first guess and with no search for the electronic state. Of 99 adiabatic ionisation energies and affinities, 88 agree within 0.02 eV (about 0.2% of an ionisation energy, or 1% of an affinity), and 9 differ by over 0.1 eV. In 8 of those Psi4's total energies are the higher, as they would be if it stopped in a higher state. The median difference is 0.3 meV. ", "doubts": ["Some of these results are doubtful; see the notes after them."], "ionisation": {"vertical_ionisation_energy": {"eV": {"ωB97M-V": 8.37, "PBE0-D3(BJ)": 8.35, "r²SCAN-D4": 8.32, "B2GP-PLYP-D3(BJ)": 8.53}, "agreement": "They agree on its sign, and span 0.21 eV (3% of ωB97M-V's).", "of_which_eV": {"spin–orbit": -0.01}}, "adiabatic_ionisation_energy": {"eV": {"ωB97M-V": 7.73, "PBE0-D3(BJ)": 7.79, "r²SCAN-D4": 7.85, "B2GP-PLYP-D3(BJ)": 7.93}, "agreement": "They agree on its sign, and span 0.20 eV (3% of ωB97M-V's).", "of_which_eV": {"zero-point": 0.0, "spin–orbit": 0.0}}, "the_ion's_relaxation_from_the_neutral's_structure_in_ωB97M-V_eV": -0.65, "the_orbital_that_is_emptied_in_ωB97M-V": {"percent_on": {"Ru 4d": 50, "C 2p": 33, "O 2p": 11}, "rms_radius_Å": 1.8, "without_that_electron_it_is_a": "doublet"}}, "attachment": {"adiabatic_electron_affinity": {"of_which_eV": {"zero-point": 0.09, "spin–orbit": 0.0}}, "anion's_vertical_detachment_energy": {"eV": {"ωB97M-V": 1.02, "PBE0-D3(BJ)": 1.1, "r²SCAN-D4": 1.15, "B2GP-PLYP-D3(BJ)": 1.12}, "agreement": "They agree on its sign, and span 0.13 eV (13% of ωB97M-V's).", "of_which_eV": {"spin–orbit": 0.0}}, "the_extra_electron's_orbital_in_the_relaxed_anion_in_ωB97M-V": {"percent_on": {"C 2p": 39, "Ru 4d": 31, "C 2s": 12, "O 2p": 11, "beyond the free atoms' filled and partly filled shells": 8}, "rms_radius_Å": 2.2, "without_that_electron_it_is_a": "singlet"}, "notes": ["At the neutral's structure, RuCpH(CO)2⁻ isn't bound in these calculations, so no vertical affinity is given.", "In ωB97M-V the anion lies above the neutral and a free electron, so it's at best metastable.", "With its dipole of 3.2 D in ωB97M-V, the neutral may hold an electron very weakly at its own structure, farther out than these bases reach."]}, "breaking": {"a_threshold_is": "The least energy that an electron has to bring, for two parts at rest in their lowest forms. An ion can appear later than that, since no barrier or rate of breaking is calculated, and attachment happens only at the molecule's resonances, which aren't calculated either. A negative threshold means that the step gives out energy. To break a bond into neutrals or an ion pair, an electron usually has to excite the molecule first, which can take several eV more than the energy given. Only the breaks that are listed were calculated, and another, such as one within a ligand or the loss of H2 or HX, may need less.", "breaks": [{"parts": [{"species": "RuH(CO)2", "name": "dicarbonylhydridoruthenium", "spins": {"RuH(CO)2": "doublet", "RuH(CO)2⁺": "singlet", "RuH(CO)2⁻": "singlet"}, "in_ωB97M-V_eV": {"adiabatic ionisation energy": 7.34, "adiabatic electron affinity": 1.52}}, {"species": "Cp", "name": "cyclopentadienyl radical", "spins": {"Cp": "doublet", "Cp⁺": "triplet", "Cp⁻": "singlet"}, "in_ωB97M-V_eV": {"adiabatic ionisation energy": 8.32, "adiabatic electron affinity": 1.78}}], "thresholds": [{"bond dissociation energy at 0 K": "RuCpH(CO)2 → RuH(CO)2 + Cp", "eV": {"ωB97M-V": 4.52, "PBE0-D3(BJ)": 4.48, "r²SCAN-D4": 4.49, "B2GP-PLYP-D3(BJ)": 5.0}, "agreement": "They agree on its sign, and span 0.52 eV (12% of ωB97M-V's).", "of_which_eV": {"zero-point": -0.26, "spin–orbit": -0.01}}, {"dissociative ionisation": "e⁻ + RuCpH(CO)2 → RuH(CO)2⁺ + Cp + 2 e⁻", "eV": {"ωB97M-V": 11.86, "PBE0-D3(BJ)": 11.92, "r²SCAN-D4": 11.94, "B2GP-PLYP-D3(BJ)": 12.41}, "agreement": "They agree on its sign, and span 0.55 eV (5% of ωB97M-V's).", "of_which_eV": {"zero-point": -0.18, "spin–orbit": 0.0}, "dissociation_energy_of_RuCpH(CO)2⁺_into_these_in_ωB97M-V_eV": 4.13}, {"dissociative ionisation": "e⁻ + RuCpH(CO)2 → RuH(CO)2 + Cp⁺ + 2 e⁻", "eV": {"ωB97M-V": 12.84, "PBE0-D3(BJ)": 12.73, "r²SCAN-D4": 12.68, "B2GP-PLYP-D3(BJ)": 13.18}, "agreement": "They agree on its sign, and span 0.50 eV (4% of ωB97M-V's).", "of_which_eV": {"zero-point": -0.18, "spin–orbit": -0.01}, "dissociation_energy_of_RuCpH(CO)2⁺_into_these_in_ωB97M-V_eV": 5.11}, {"dissociative attachment": "e⁻ + RuCpH(CO)2 → RuH(CO)2⁻ + Cp", "eV": {"ωB97M-V": 2.99, "PBE0-D3(BJ)": 2.81, "r²SCAN-D4": 2.65, "B2GP-PLYP-D3(BJ)": 2.8}, "agreement": "They agree on its sign, and span 0.34 eV (11% of ωB97M-V's).", "of_which_eV": {"zero-point": -0.3, "spin–orbit": 0.0}, "dissociation_energy_of_RuCpH(CO)2⁻_into_these_in_ωB97M-V_eV": 2.92}, {"dissociative attachment": "e⁻ + RuCpH(CO)2 → RuH(CO)2 + Cp⁻", "eV": {"ωB97M-V": 2.74, "PBE0-D3(BJ)": 2.75, "r²SCAN-D4": 2.8, "B2GP-PLYP-D3(BJ)": 3.16}, "agreement": "They agree on its sign, and span 0.42 eV (15% of ωB97M-V's).", "of_which_eV": {"zero-point": -0.26, "spin–orbit": -0.01}, "dissociation_energy_of_RuCpH(CO)2⁻_into_these_in_ωB97M-V_eV": 2.66}, {"ion pair": "e⁻ + RuCpH(CO)2 → RuH(CO)2⁺ + Cp⁻ + e⁻", "eV": {"ωB97M-V": 10.08, "PBE0-D3(BJ)": 10.19, "r²SCAN-D4": 10.26, "B2GP-PLYP-D3(BJ)": 10.58}, "agreement": "They agree on its sign, and span 0.50 eV (5% of ωB97M-V's).", "of_which_eV": {"zero-point": -0.18, "spin–orbit": 0.0}}]}, {"parts": [{"species": "RuCp(CO)2", "name": "dicarbonyl(cyclopentadienyl)ruthenium", "spins": {"RuCp(CO)2": "doublet", "RuCp(CO)2⁺": "singlet", "RuCp(CO)2⁻": "singlet"}, "in_ωB97M-V_eV": {"adiabatic ionisation energy": 6.78, "adiabatic electron affinity": 1.72}}, {"species": "H", "name": "hydrogen atom", "spins": {"H": "doublet", "H⁺": "singlet", "H⁻": "singlet"}, "in_ωB97M-V_eV": {"adiabatic ionisation energy": 13.45, "adiabatic electron affinity": 0.76}}], "thresholds": [{"bond dissociation energy at 0 K": "RuCpH(CO)2 → RuCp(CO)2 + H", "eV": {"ωB97M-V": 3.17, "PBE0-D3(BJ)": 3.06, "r²SCAN-D4": 3.12, "B2GP-PLYP-D3(BJ)": 3.19}, "agreement": "They agree on its sign, and span 0.13 eV (4% of ωB97M-V's).", "of_which_eV": {"zero-point": -0.24, "spin–orbit": 0.0}}, {"dissociative ionisation": "e⁻ + RuCpH(CO)2 → RuCp(CO)2⁺ + H + 2 e⁻", "eV": {"ωB97M-V": 9.94, "PBE0-D3(BJ)": 10.0, "r²SCAN-D4": 10.18, "B2GP-PLYP-D3(BJ)": 10.08}, "agreement": "They agree on its sign, and span 0.24 eV (2% of ωB97M-V's).", "of_which_eV": {"zero-point": -0.22, "spin–orbit": -0.01}, "dissociation_energy_of_RuCpH(CO)2⁺_into_these_in_ωB97M-V_eV": 2.21}, {"dissociative ionisation": "e⁻ + RuCpH(CO)2 → RuCp(CO)2 + H⁺ + 2 e⁻", "eV": {"ωB97M-V": 16.62, "PBE0-D3(BJ)": 16.7, "r²SCAN-D4": 16.73, "B2GP-PLYP-D3(BJ)": 16.76}, "agreement": "They agree on its sign, and span 0.14 eV (1% of ωB97M-V's).", "of_which_eV": {"zero-point": -0.24, "spin–orbit": 0.0}, "dissociation_energy_of_RuCpH(CO)2⁺_into_these_in_ωB97M-V_eV": 8.89}, {"dissociative attachment": "e⁻ + RuCpH(CO)2 → RuCp(CO)2⁻ + H", "eV": {"ωB97M-V": 1.44, "PBE0-D3(BJ)": 1.29, "r²SCAN-D4": 1.26, "B2GP-PLYP-D3(BJ)": 1.03}, "agreement": "They agree on its sign, and span 0.41 eV (28% of ωB97M-V's).", "of_which_eV": {"zero-point": -0.29, "spin–orbit": 0.0}, "dissociation_energy_of_RuCpH(CO)2⁻_into_these_in_ωB97M-V_eV": 1.37}, {"dissociative attachment": "e⁻ + RuCpH(CO)2 → RuCp(CO)2 + H⁻", "eV": {"ωB97M-V": 2.41, "PBE0-D3(BJ)": 2.48, "r²SCAN-D4": 2.44, "B2GP-PLYP-D3(BJ)": 2.68}, "agreement": "They agree on its sign, and span 0.27 eV (11% of ωB97M-V's).", "of_which_eV": {"zero-point": -0.24, "spin–orbit": 0.0}, "dissociation_energy_of_RuCpH(CO)2⁻_into_these_in_ωB97M-V_eV": 2.33}, {"ion pair": "e⁻ + RuCpH(CO)2 → RuCp(CO)2⁺ + H⁻ + e⁻", "eV": {"ωB97M-V": 9.18, "PBE0-D3(BJ)": 9.42, "r²SCAN-D4": 9.5, "B2GP-PLYP-D3(BJ)": 9.57}, "agreement": "They agree on its sign, and span 0.39 eV (4% of ωB97M-V's).", "of_which_eV": {"zero-point": -0.22, "spin–orbit": -0.01}}]}, {"parts": [{"species": "RuCpH(CO)", "name": "carbonyl(cyclopentadienyl)hydridoruthenium", "spins": {"RuCpH(CO)": "singlet", "RuCpH(CO)⁺": "doublet", "RuCpH(CO)⁻": "doublet"}, "in_ωB97M-V_eV": {"adiabatic ionisation energy": 7.24, "adiabatic electron affinity": 1.4}}, {"species": "CO", "name": "carbon monoxide", "spins": {"CO": "singlet", "CO⁺": "doublet"}, "in_ωB97M-V_eV": {"adiabatic ionisation energy": 14.21}, "notes": ["No form of CO⁻ was found that holds its electron and lies less than 1 eV above CO, in ωB97X-D3(BJ) and without zero-point energy."]}], "thresholds": [{"bond dissociation energy at 0 K": "RuCpH(CO)2 → RuCpH(CO) + CO", "eV": {"ωB97M-V": 2.3, "PBE0-D3(BJ)": 2.62, "r²SCAN-D4": 2.74, "B2GP-PLYP-D3(BJ)": 2.68}, "agreement": "They agree on its sign, and span 0.44 eV (19% of ωB97M-V's).", "of_which_eV": {"zero-point": -0.13, "spin–orbit": -0.01}}, {"dissociative ionisation": "e⁻ + RuCpH(CO)2 → RuCpH(CO)⁺ + CO + 2 e⁻", "eV": {"ωB97M-V": 9.55, "PBE0-D3(BJ)": 9.85, "r²SCAN-D4": 10.0, "B2GP-PLYP-D3(BJ)": 10.03}, "agreement": "They agree on its sign, and span 0.48 eV (5% of ωB97M-V's).", "of_which_eV": {"zero-point": -0.11, "spin–orbit": -0.01}, "dissociation_energy_of_RuCpH(CO)2⁺_into_these_in_ωB97M-V_eV": 1.82}, {"dissociative ionisation": "e⁻ + RuCpH(CO)2 → RuCpH(CO) + CO⁺ + 2 e⁻", "eV": {"ωB97M-V": 16.52, "PBE0-D3(BJ)": 16.59, "r²SCAN-D4": 16.57, "B2GP-PLYP-D3(BJ)": 16.7}, "agreement": "They agree on its sign, and span 0.18 eV (1% of ωB97M-V's).", "of_which_eV": {"zero-point": -0.13, "spin–orbit": -0.01}, "dissociation_energy_of_RuCpH(CO)2⁺_into_these_in_ωB97M-V_eV": 8.79}, {"dissociative attachment": "e⁻ + RuCpH(CO)2 → RuCpH(CO)⁻ + CO", "eV": {"ωB97M-V": 0.9, "PBE0-D3(BJ)": 1.16, "r²SCAN-D4": 1.17, "B2GP-PLYP-D3(BJ)": 1.13}, "agreement": "They agree on its sign, and span 0.27 eV (30% of ωB97M-V's).", "of_which_eV": {"zero-point": -0.22, "spin–orbit": 0.0}, "dissociation_energy_of_RuCpH(CO)2⁻_into_these_in_ωB97M-V_eV": 0.83}, {"ion pair": "e⁻ + RuCpH(CO)2 → RuCpH(CO)⁻ + CO⁺ + e⁻", "eV": {"ωB97M-V": 15.12, "PBE0-D3(BJ)": 15.14, "r²SCAN-D4": 15.0, "B2GP-PLYP-D3(BJ)": 15.16}, "agreement": "They agree on its sign, and span 0.16 eV (1% of ωB97M-V's).", "of_which_eV": {"zero-point": -0.21, "spin–orbit": 0.0}}]}], "notes": ["In ωB97M-V the lowest dissociative ionisation here is e⁻ + RuCpH(CO)2 → RuCpH(CO)⁺ + CO + 2 e⁻, at 9.55 eV. It's the lowest in the other methods too.", "In ωB97M-V the lowest dissociative attachment here is e⁻ + RuCpH(CO)2 → RuCpH(CO)⁻ + CO, at 0.90 eV. Another is lower in B2GP-PLYP-D3(BJ)."]}, "structures": [{"species": "RuCpH(CO)2", "spin": "singlet", "in_ωB97X-D3(BJ)": {"parts": [{"part": "Ru", "count": 1, "Hirshfeld_charge_e": 0.26}, {"part": "Cp", "count": 1, "distances_Å": {"Ru–C": [2.242, 2.242, 2.252, 2.261, 2.261]}, "Hirshfeld_charge_e": -0.02}, {"part": "H", "count": 1, "distances_Å": {"Ru–H": 1.587}, "Hirshfeld_charge_e": -0.09}, {"part": "CO", "count": 2, "distances_Å": {"Ru–C": 1.868}, "Hirshfeld_charge_e": -0.08}], "angles_degrees": {"C–Ru–C": [92], "C–Ru–Cp": [130], "C–Ru–H": [84], "Cp–Ru–H": [120]}, "zero_point_energy_eV": 3.026, "atoms_Å": "Ru 0.000 0.000 0.000; C 0.835 -2.051 -0.409; C 1.263 -1.629 0.881; C 0.092 -1.480 1.707; C -1.043 -1.785 0.916; C -0.587 -2.125 -0.407; H 1.482 -2.250 -1.262; H 2.295 -1.492 1.201; H 0.084 -1.190 2.757; H -2.079 -1.770 1.250; H -1.214 -2.434 -1.242; H 0.759 0.498 -1.301; C -1.444 0.959 -0.697; O -2.340 1.524 -1.135; C 0.720 1.533 0.788; O 1.182 2.458 1.282"}}, {"species": "RuCpH(CO)2⁺", "spin": "doublet", "⟨S²⟩_in_ωB97M-V": 0.75, "starts_relaxed": {"by the learned potential": 34, "by DFT": 3}, "in_ωB97X-D3(BJ)": {"parts": [{"part": "Ru", "count": 1, "Hirshfeld_charge_e": 0.41, "Hirshfeld_spin": 0.62}, {"part": "Cp", "count": 1, "distances_Å": {"Ru–C": [2.22, 2.222, 2.229, 2.229, 2.231]}, "Hirshfeld_charge_e": 0.37, "Hirshfeld_spin": 0.21}, {"part": "H", "count": 1, "distances_Å": {"Ru–H": 1.57}, "Hirshfeld_charge_e": -0.01, "Hirshfeld_spin": 0.01}, {"part": "CO", "count": 2, "distances_Å": {"Ru–C": 1.949}, "Hirshfeld_charge_e": 0.11, "Hirshfeld_spin": 0.08}], "angles_degrees": {"C–Ru–C": [99], "C–Ru–Cp": [131], "C–Ru–H": [80], "Cp–Ru–H": [106]}, "zero_point_energy_eV": 3.024, "atoms_Å": "Ru 0.000 0.000 0.000; C 0.975 -1.902 -0.641; C 1.394 -1.596 0.691; C 0.239 -1.604 1.530; C -0.901 -1.902 0.712; C -0.446 -2.082 -0.630; H 1.625 -2.000 -1.510; H 2.420 -1.413 1.012; H 0.229 -1.413 2.604; H -1.934 -1.987 1.052; H -1.063 -2.339 -1.491; H 0.785 0.307 -1.325; C -1.395 0.926 -0.998; O -2.196 1.425 -1.617; C 1.032 1.554 0.571; O 1.678 2.427 0.879"}}, {"species": "RuCpH(CO)2⁻", "spin": "doublet", "⟨S²⟩_in_ωB97M-V": 0.76, "starts_relaxed": {"by the learned potential": 30, "by DFT": 3}, "in_ωB97X-D3(BJ)": {"parts": [{"part": "Ru", "count": 1, "Hirshfeld_charge_e": 0.23, "Hirshfeld_spin": 0.38}, {"part": "Cp", "count": 1, "distances_Å": {"Ru–C": [2.458, 2.49, 2.538, 2.571, 2.653]}, "Hirshfeld_charge_e": -0.49, "Hirshfeld_spin": 0.18}, {"part": "H", "count": 1, "distances_Å": {"Ru–H": 1.583}, "Hirshfeld_charge_e": -0.11, "Hirshfeld_spin": 0.0}, {"part": "CO", "count": 1, "distances_Å": {"Ru–C": 1.862}, "Hirshfeld_charge_e": -0.33, "Hirshfeld_spin": 0.3}, {"part": "CO", "count": 1, "distances_Å": {"Ru–C": 1.822}, "Hirshfeld_charge_e": -0.3, "Hirshfeld_spin": 0.14}], "angles_degrees": {"C–Ru–C": [98], "C–Ru–Cp": [124, 129], "C–Ru–H": [83, 85], "Cp–Ru–H": [124]}, "zero_point_energy_eV": 2.937, "atoms_Å": "Ru 0.000 0.000 0.000; C 1.689 1.717 -0.630; C 0.678 2.480 0.032; C -0.484 2.488 -0.782; C -0.232 1.655 -1.910; C 1.121 1.201 -1.828; H 2.705 1.547 -0.274; H 0.794 2.995 0.988; H -1.443 2.938 -0.523; H -0.932 1.434 -2.717; H 1.629 0.570 -2.559; H 0.254 -0.293 1.534; C -1.749 -0.522 0.369; O -2.692 -1.170 0.636; C 0.718 -1.660 -0.221; O 1.035 -2.785 -0.295"}}], "notes_on_the_results": {"doubts": ["ωB97M-V lies 0.31 eV outside the other functionals' range for RuCpH(CO)2 → RuCpH(CO) + CO (and over 0.3 eV for 1 more threshold), so the main value is unsure. In smaller compounds of transition metals where it did so, CCSD(T) usually lay towards the others."]}, "run_times": ["ωB97X-D3(BJ) relaxations of a neutral species, with its vibrations, and its single points in four functionals and with spin–orbit coupling, and its ions at that structure, its Hartree–Fock orbitals and its dipole in small fields, in PySCF, 3 runs (14 to 16 atoms): 950 to 1,985 s each on 8 vCPUs (AMD EPYC).", "search over the ions' shapes, conformers and spins, with the learned potential OrbMol-v2, 5 runs (6 to 16 atoms): 28 to 178 s each on 4 vCPUs (AMD EPYC, Intel Xeon).", "ωB97X-D3(BJ) relaxations of a cation, with its vibrations, and its single points in four functionals and with spin–orbit coupling, in PySCF, 3 runs (14 to 16 atoms): 910 to 1,977 s each on 8 vCPUs (AMD EPYC).", "ωB97X-D3(BJ) relaxations of an anion, with its vibrations, and its single points in four functionals and with spin–orbit coupling, in PySCF, 3 runs (14 to 16 atoms): 1,592 to 3,029 s each on 8 vCPUs (AMD EPYC, Intel Xeon).", "ωB97X-D3(BJ) relaxations of a neutral species, with its vibrations, and its single points in four functionals and with spin–orbit coupling, and its ions at that structure, its Hartree–Fock orbitals and its dipole in small fields, in PySCF, 4 runs (1 to 10 atoms): 6 to 987 s each on 4 vCPUs (AMD EPYC, Intel Xeon).", "ωB97X-D3(BJ) relaxations of a cation, with its vibrations, and its single points in four functionals and with spin–orbit coupling, in PySCF, 4 runs (1 to 10 atoms): 4 to 597 s each on 4 vCPUs (AMD EPYC, Intel Xeon).", "ωB97X-D3(BJ) relaxations of an anion, with its vibrations, and its single points in four functionals and with spin–orbit coupling, in PySCF, 3 runs (1 to 10 atoms): 4 to 1,112 s each on 4 vCPUs (AMD EPYC).", "ωB97X-D3(BJ) relaxations of an anion, in PySCF (2 atoms): 14 s on 4 vCPUs (AMD EPYC)."]}